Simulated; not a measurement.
{"formula": "LaIrSn5", "space_group": "P4/mmm", "property": "optical response and colour of a metal", "method": {"name": "r²SCAN", "program": "dft", "known_error": "In our tests on 21 metals, its reflectance near 633 nm missed the measured one by 4 percentage points in the median, but by 19 to 28 in copper, TiN and AuAl₂, and in an earlier test by 38 in VN."}, "notes": ["The spectrum is that of independent particles, without local fields or spin–orbit coupling. The free electrons' damping isn't calculated, but taken as 0.1 eV. The transitions between bands are smeared by 0.1 eV, and their lifetimes, which would smooth peaks and dips, are left out.", "A reflectance is a flat surface's at normal incidence, and the colour is that of its mirror reflection in daylight. They and ε are means over polarisations. The film is free-standing and has that mean ε, and the sunlight is AM1.5G. The sphere is far smaller than the wavelength, and a value for a range is a mean over photon energy. The dip is the lowest clear local minimum from 390 to 750 nm, and its place is only rough.", "r²SCAN misplaces the f levels of La, so the transitions from or to them are unreliable.", "The lowest plasmon is taken as the first energy at which ε₁ rises through zero with an ε₂ under 2, or under 5 if that zero is sharp. The strongest peak of energy loss can lie far higher. Over 8 eV ε₁ often grazes zero, so the plasmon can be many eV wide, and another zero could have counted. Its energy hasn't been tested against measurement.", "The remaining notes are on the crystal's structure and ground state.", "r²SCAN puts grey tin, the reference for Sn, about 0.1 eV per atom too far below white tin, the metal (against the real difference in Mehl et al., arXiv:2010.07168). So a metal's formation energy can be about 0.1 eV too high for each Sn atom, as our fit to measured intermetallics also finds, with a wide scatter. That changes its energy above the hull only where elemental Sn is a competing phase."], "structure": {"cell": {"a": 4.709, "c": 7.843}, "sites": [["La", "1a", 0, 0, 0], ["Ir", "1b", 0, 0, 0.5], ["Sn", "1c", 0.5, 0.5, 0], ["Sn", "4i", 0, 0.5, 0.3074]], "relaxed_in": "r²SCAN", "starting_structure": "a calculated one from the Alexandria database"}, "values": {"unscreened_plasma_energy_of_free_electrons_eV": 3.98, "least_unscreened_plasma_energy_over_polarisations_eV": 3.77, "polarisation_of_plasmon_and_onset": "none, as they are those of the mean ε", "lowest_plasmon_eV": 14.31, "interband_onset_eV": null, "reflectance_percent": {"450 nm": 61, "550 nm": 62, "633 nm": 59, "650 nm": 60}, "permittivity_at_633_nm": {"ε1": 0.24, "ε2": 28}, "dip_in_reflectance": {"wavelength_nm": 620, "reflectance_percent": 59}, "interband_ε2": {"0.5 eV": 61, "0.75 eV": 41, "1 eV": 46, "1.25 eV": 40, "1.5 eV": 34, "2 eV": 29, "3 eV": 18, "5 eV": 7.5}, "colour_CIELAB": {"L*": 83, "a*": -3, "b*": 0, "C*": 3}, "sunlight_absorbed_by_an_opaque_piece_percent": 36, "daylight_through_a_10_nm_film_percent": 14, "width_of_hyperbolic_range_eV": 0.0, "absorption_of_a_small_sphere_in_water_um2_per_um3": {"400 to 700 nm": 11, "700 to 1350 nm": 3.7}, "mean_interband_ε2_from_800_to_2500_nm": 43}, "ground_state": {"method": "r²SCAN", "program": "dft", "energy_above_hull_meV_per_atom": 112, "magnetic_order": "none"}, "notes_on_the_results": {"notes": ["The free electrons' plasma energy is 3.98 eV (4.1 across c and 3.8 along c). The mean ε₁ first rises through zero at 0.80 eV, but with an ε₂ of 44 that is too damped to count as a plasmon. The lowest zero that is sharp, or has little loss, is the plasmon at 14.31 eV.", "The mean ε₂ of the transitions between bands is already over 1 at 0.3 eV, the lowest energy that is looked at, so no onset is given. A clear window, in which it stays under 1 just above the plasmon, is looked for only where the plasmon lies under 5 eV.", "At 633 nm, by axis, ε is −2.2 + 24i across c and 5.1 + 37i along c. Depending on the polarisation, it reflects 58% across c and 61% along c, a contrast of 3 points.", "The absorption of a small sphere of it in water has no strong, clear peak between 0.5 and 5 eV, but rises to 73 μm² per μm³ by 5 eV. The sphere's plasmon needs ε₁ near −3.5 and a small ε₂.", "From 0.70 eV to 2.10 eV, ε₁ is negative for one polarisation and positive for another. But to count as hyperbolic it has to be larger in size than ε₂ in both, and no such range is 0.05 eV wide. Within that stretch it comes nearest at 1.19 eV, where ε is −9.8 + 43i across c and 12 + 49i along c."]}, "run_times": {"this_property": ["r²SCAN single point with independent-particle optics (7 atoms, 384 k-points, 192-point k-mesh for the optics, 117 bands, k·p interpolation between the k-points): 66 s on 4 vCPUs (Intel Xeon)."]}}